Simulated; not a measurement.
{"formula": "CaLa2Te4", "space_group": "P2/m", "property": "electric field gradients and quadrupole couplings", "method": {"name": "r²SCAN+rVV10", "program": "dft", "known_error": "In our tests on 74 crystals, 83 quadrupole couplings of various elements lay typically 10% from the measured ones, and within 25% four times in five, though small ones can be far off."}, "notes": ["The gradients are for atoms at rest. Vzz is the tensor's principal value of largest size. A coupling is the size of eQVzz/h, for the isotope's tabulated quadrupole moment Q (Stone, IAEA, INDC(NDS)-0833, 2021). A site's number counts its element's sites in the structure's order.", "Spin–orbit coupling is left out, which can move the gradients at and beside Te. In our tests it moved some heavy elements' by next to nothing, and Bi's in Bi₂Se₃ by over half.", "The remaining notes are on the crystal's structure and ground state.", "Without spin–orbit coupling, a narrow gap in r²SCAN+rVV10 of a compound of Sb, Te, Hg or Tl can be too wide as well as too narrow.", "With spin–orbit coupling a gap in r²SCAN+rVV10 is usually too narrow, so it needn't be nearer the real one than the gap without."], "structure": {"cell": {"a": 7.694, "b": 4.597, "c": 7.882, "beta": 108.81}, "sites": [["Ca", "1a", 0, 0, 0], ["La", "1e", 0.5, 0.5, 0], ["La", "1g", 0.5, 0, 0.5], ["Te", "2m", 0.2511, 0, 0.753], ["Te", "2n", 0.2413, 0.5, 0.2538]], "relaxed_in": "r²SCAN+rVV10", "starting_structure": "a guess, made by putting other elements into another crystal's structure, and relaxing or resizing it with learned potentials"}, "values": {"sites": {"Ca": {"Vzz_1e21_V_per_m2": -1.06, "asymmetry": 0.09, "isotope": "43Ca", "quadrupole_coupling_size_MHz": 1.05, "highest_NQR_line_MHz": 0.224}, "La1": {"Vzz_1e21_V_per_m2": 2.94, "asymmetry": 0.45, "Vzz_axis": "towards a neighbouring Te", "isotope": "139La", "quadrupole_coupling_size_MHz": 14.6, "highest_NQR_line_MHz": 3.07}, "La2": {"Vzz_1e21_V_per_m2": -4.7, "asymmetry": 0.13, "Vzz_axis": "towards a neighbouring Te", "isotope": "139La", "quadrupole_coupling_size_MHz": 23.4, "highest_NQR_line_MHz": 5.01}, "Te1": {"Vzz_1e21_V_per_m2": 5.21, "asymmetry": 0.06}, "Te2": {"Vzz_1e21_V_per_m2": -7.32, "asymmetry": 0.06}}}, "ground_state": {"method": "r²SCAN+rVV10", "program": "dft", "energy_above_hull_meV_per_atom": 90, "magnetic_order": "none"}, "notes_on_the_results": {"notes": ["The remaining notes are on the crystal's structure and ground state.", "Another structure of this formula, one from the Materials Project in space group I-42d, lies 71 meV per atom below the crystal."]}, "run_times": {"this_property": ["r²SCAN+rVV10 single point with electric field gradients (7 atoms, 144 k-points): 21 s on 4 vCPUs (AMD EPYC)."]}}